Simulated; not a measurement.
{"formula": "C15H17NO2", "space_group": "P-1", "property": "spin–orbit splittings at the band edges", "method": {"name": "r²SCAN with spin–orbit coupling", "program": "dft", "known_error": "In our tests on 11 semiconductors with no atom heavier than tellurium, r²SCAN's split-off energies were typically 5% under the measured ones (in Carrier and Wei, arXiv:cond-mat/0403409), while its gaps are usually too narrow, and its spin splittings have had only one test against measurement (Sakano et al., arXiv:1205.3005)."}, "notes": ["The bands, and so the gap, were made self-consistent with spin–orbit coupling, with no atom moved.", "The crystal has an inversion, which with time reversal keeps every level twofold, so no band's spins are split.", "Coordinates of k are in the reciprocal axes of the conventional cell.", "The remaining notes are on the crystal's structure and ground state.", "In a crystal of molecules, the gap in r²SCAN+rVV10 was typically 35 to 45% narrower than by G₀W₀ in our tests."], "structure": {"cell": {"a": 7.172, "b": 7.13, "c": 13.165, "alpha": 92.18, "beta": 90.79, "gamma": 117.46}, "sites": [["C", "2i", 0.0529, 0.2329, 0.4127], ["C", "2i", 0.0999, 0.4875, 0.639], ["C", "2i", 0.1634, 0.83, 0.5723], ["C", "2i", 0.1808, 0.4254, 0.3757], ["C", "2i", 0.1841, 0.3394, 0.6674], ["C", "2i", 0.2161, 0.8776, 0.8816], ["C", "2i", 0.2207, 0.9982, 0.0648], ["C", "2i", 0.2244, 0.8501, 0.9935], ["C", "2i", 0.2295, 0.9718, 0.1687], ["C", "2i", 0.2331, 0.6795, 0.6007], ["C", "2i", 0.2386, 0.6753, 0.0296], ["C", "2i", 0.2418, 0.7959, 0.2039], ["C", "2i", 0.2463, 0.6478, 0.133], ["C", "2i", 0.2596, 0.7718, 0.316], ["C", "2i", 0.301, 0.4009, 0.7712], ["H", "2i", 0.0603, 0.1765, 0.6668], ["H", "2i", 0.1382, 0.9732, 0.8644], ["H", "2i", 0.1216, 0.134, 0.4373], ["H", "2i", 0.1925, 0.382, 0.8319], ["H", "2i", 0.2094, 0.1352, 0.0384], ["H", "2i", 0.1339, 0.725, 0.8394], ["H", "2i", 0.2257, 0.0882, 0.2233], ["H", "2i", 0.2402, 0.8934, 0.36], ["H", "2i", 0.2419, 0.5583, 0.9756], ["H", "2i", 0.2553, 0.5094, 0.159], ["H", "2i", 0.2907, 0.3421, 0.6084], ["H", "2i", 0.3476, 0.4794, 0.3681], ["H", "2i", 0.375, -0.0431, 0.8528], ["H", "2i", 0.3739, 0.2994, 0.7859], ["H", "2i", 0.4156, 0.7921, 0.3378], ["H", "2i", 0.4234, 0.5654, 0.7745], ["H", "2i", 0.503, 0.8479, 0.5443], ["O", "2i", 0.2901, 0.0028, 0.5351], ["O", "2i", 0.4352, 0.7247, 0.5871], ["N", "2i", 0.1084, 0.563, 0.3501]], "relaxed_in": "r²SCAN+rVV10", "starting_structure": "a measured one from the Crystallography Open Database"}, "values": {"r²SCAN_gap_without_the_coupling_eV": 3.47, "r²SCAN_gap_with_the_coupling_eV": 3.47, "valence_top_at": "near k = (0.42, 0.08, −0.5)", "conduction_bottom_at": "zone-boundary point k = (0.5, 0, 0)", "valence_spin_splitting_meV": 0, "valence_spin_splitting_coefficient_α_eV_Å": 0, "conduction_spin_splitting_meV": 0, "conduction_spin_splitting_coefficient_α_eV_Å": 0}, "ground_state": {"method": "r²SCAN+rVV10", "program": "dft", "energy_above_hull_meV_per_atom": 147, "magnetic_order": "none"}, "notes_on_the_results": {"notes": ["Without the coupling, the conduction edge at the zone-boundary point k = (0.5, 0, 0) has three levels within 100 meV. With it, the second pair of levels there lies 75 meV higher than the first, and the third 100 meV higher. The closest fit to one threefold level has a split-off energy of 1.0 meV. That doesn't count as a value, since unrelated levels can fit so small an energy by chance.", "Without the coupling, the valence edge isn't a threefold level that lies clear of the other bands, so it gets no split-off energy.", "The remaining notes are on the crystal's structure and ground state.", "Its volume ends 6% smaller than in the measured structure from which it began. The calculation leaves out thermal and zero-point expansion."]}, "run_times": {"this_property": ["r²SCAN single point, 2 runs (70 atoms): 7 s (18 k-points) and 18 s (80 k-points) on 16 vCPUs (AMD EPYC).", "r²SCAN single point with band energies, 2 runs (70 atoms, 18 k-points): 10 s (bands at 30 k-points) and 22 s (bands at 90 k-points) on 16 vCPUs (AMD EPYC).", "r²SCAN+SOC single point with band energies (70 atoms, 18 k-points, with a search for the band edges over many further k-points): 44 s on 16 vCPUs (Intel Xeon).", "Together these used 27 vCPU-minutes."]}}